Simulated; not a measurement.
{"formula": "K3Ce3InSe8", "space_group": "R-3m", "property": "plasma frequency and Fermi velocity", "method": {"name": "r²SCAN+rVV10", "program": "The DFT code and BoltzTraP2 26.3.1", "known_error": "In our tests on 28 metals, its plasma frequencies missed the measured ones by 13% in the median and were mostly too high, most of all in the magnets Fe and FeSn, at 1.7 and 2.6 times the measured."}, "notes": ["BoltzTraP2 interpolated the bands from 146 irreducible k-points. The sums over the Fermi surface are at 300 K, without spin–orbit coupling. The plasma frequency is Drude's, unscreened. All electrons are taken to have one mean free path λ, which isn't calculated. Correlations that make electrons heavier are left out.", "These are the figures of the magnetic order that is given, and can change much with that order.", "Where Ce's 4f states lie at the Fermi level, their correlation can make the real velocity and plasma frequency far lower.", "The remaining notes are on the crystal's structure and ground state.", "r²SCAN leaves the 4f electron of trivalent Ce at the Fermi level, which can make an insulator a metal. A partly filled 4f shell has several states in r²SCAN, and a calculation can end in one that is up to 0.1 eV per atom above the lowest.", "r²SCAN+rVV10 can give a metal moments that are too large, or that the real one lacks, and can choose the wrong order."], "caution": "Some of these results are doubtful; see the notes after them.", "structure": {"cell": {"a": 8.449, "c": 22.993}, "sites": [["K", "9d", 0.5, 0, 0.5], ["Ce", "9e", 0.5, 0, 0], ["In", "3a", 0, 0, 0], ["Se", "6c", 0, 0, 0.2626], ["Se", "18h", 0.161, 0.839, 0.068]], "relaxed_in": "r²SCAN+rVV10", "starting_structure": "a calculated one from the Alexandria database"}, "values": {"plasma_frequency_eV": 0.11, "rms_fermi_velocity_1e5_m_per_s": 0.1, "resistivity_times_mean_free_path_1e-16_ohm_m2": 562, "lowest_plasma_frequency_eV": 0.01, "highest_plasma_frequency_eV": 0.13, "resistivity_times_mean_free_path_along_best_axis_1e-16_ohm_m2": 383, "resistivity_times_mean_free_path_along_worst_axis_1e-16_ohm_m2": null, "spin_polarisation_of_current_percent": 100}, "ground_state": {"method": "r²SCAN+rVV10", "program": "dft", "energy_above_hull_meV_per_atom": 60, "magnetic_order": "ferromagnetic", "kind_of_order_is_decided_in_this_method": false}, "notes_on_the_results": {"notes": ["The plasma frequency is 0.13 eV in the ab plane and 0.01 along c, with a root mean square of 0.11.", "The resistivity times λ is 383 × 10⁻¹⁶ Ω m² in the ab plane and 8500 along c, with a harmonic mean of 562. A product of over 999 isn't given as a value, since it is only rough, and the k-mesh's noise can make it far too low.", "The mean plasma frequency is 0.11 eV for the majority spin and 0.00 eV for the minority spin, which add in squares. In these sums the two spins have 1.45 and 0.00 states per eV and atom. With one relaxation time, the current's spin polarisation is 100%, in favour of the majority spin.", "A plasma frequency under 0.2 eV may be mostly the k-mesh's noise.", "The remaining notes are on the crystal's structure and ground state.", "The magnetic order is undecided, since the lowest states are too close to rank with confidence.", "The magnetic order is in doubt, since the runs that ranked the orders may have filled the orbitals differently.", "The ground state's Fermi level lies less than 0.1 eV above a gap of about 0.8 eV, with 2 electrons between them for every 15 atoms, and less than 0.1 eV below a gap of about 0.5 eV, with 1 hole between them for every 15 atoms."]}, "run_times": {"this_property": ["r²SCAN+rVV10 single point with band energies, 5 runs (15 atoms, 6×6×6 k-mesh, spin-polarised): from 4.6 min to 13 min (both of those: bands at 320 k-points) on 16 vCPUs, summing to 42 min.", "BoltzTraP2, band interpolation and Boltzmann transport, 3 runs (15 atoms, 5 bands): from 2 s (28 irreducible k-points) to 2 s (146 irreducible k-points) on 4 vCPUs (AMD EPYC), summing to 6 s.", "Together these used 11 vCPU-hours."]}}